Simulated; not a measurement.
{"formula": "Ba", "space_group": "Im-3m", "property": "the elastic constants, and the bulk, shear and Young's moduli", "method": {"name": "small strains, starting from the crystal as relaxed in vdW-DF3-opt2", "program": "VASP 6.6.1", "run_in": "vdW-DF3-opt2", "as_run": ["VASP strained the relaxed crystal, in vdW-DF3-opt2."], "in_general": "The cell is strained slightly along each independent direction, its atoms are relaxed, and the elastic constants are read from the stresses, in the ground state's own method and magnetic order. The moduli are Hill's means for a dense polycrystal at 0 K. They say how a perfect crystal gives at first, and nothing of when it yields or breaks. Our DFT code, VASP or ABINIT gives the forces and stresses, and our own scripts fit the constants to them. Outside our DFT code they also relax the atoms, and they correct VASP's stress for its cutoff."}, "notes": ["VASP strained the relaxed crystal, in vdW-DF3-opt2."], "caution": "Some of these results are doubtful; see the notes after them.", "structure": {"cell": {"a": 4.892}, "sites": [["Ba", "2a", 0, 0, 0]], "relaxed_in": "vdW-DF3-opt2", "starting_structure": "a measured one from the Crystallography Open Database"}, "values": {"bulk_modulus_in_GPa": 10, "shear_modulus_in_GPa": 6, "Young's_modulus_in_GPa": 15}, "notes_on_the_results": {"notes": ["Elastic constants in GPa (atoms relaxed under strains of about 2%): C₁₁ = 12.9, C₁₂ = 8.0, C₄₄ = 11.1.", "A polycrystal, by Hill's mean: bulk modulus 9.6 GPa, shear modulus 6.1 GPa, Young's modulus 15.2 GPa, Poisson's ratio 0.24. The crystal is so anisotropic that the mean is only a rough guide, since Reuss's and Voigt's bounds put the shear modulus between 4.6 and 7.6 GPa."]}, "run_times": {"this_calculation": ["The learned potential PET-OMat, finite-difference Hessian to precondition DFT's relaxation, 2 runs (1 atom): 1 s each on 4 vCPUs (AMD EPYC).", "VASP, vdW-DF3-opt2 relaxation in a fixed cell for the elastic constants, 2 runs (1 atom, 19×19×19 k-mesh, 1 step): 67 to 83 s each on 16 vCPUs (AMD EPYC).", "Together these used 40 vCPU-minutes."]}}